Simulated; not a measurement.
{"series": "Crystals of Ga with 3 ligands bound by 2 N", "what_changes": "the ligands, or the crystal's form", "about": "These values are gathered from the members' own records, and the series may have further members that aren't given here. A pair of members is compared in the methods that have both. The methods disagree on it if two put it in opposite orders, each by more than any stated margin, and it's otherwise too close to tell if one is within that margin. Signs are counted likewise. A percentage is null where the mean size is within the margin. Agreement between methods doesn't show that they're right.", "quantities": [{"quantity": "the static energy of sublimation, in kJ/mol", "methods_and_checks": ["Plane-wave PAW DFT in VASP 6.6.1, at 520 eV, without spin–orbit coupling. rev-vdW-DF2 relaxed the crystal, with its cell and in its starting symmetry unless a mode at Γ proved clearly unstable, and the free molecule. r²SCAN-D4, r²SCAN+rVV10 and, in all but the dearest crystals, PBE0-D4 are single points on those structures. The compound is taken to stay this crystal and to evaporate whole: melting, other crystal forms, the loss of a ligand and decomposition weren't calculated, so a value doesn't show that it can be sublimed. In a check against measurements, rev-vdW-DF2 met our marks for enthalpies and temperatures, but missed our mark for changes between like compounds. They're mostly halides, carbonyls, cyclopentadienyls and β-diketonates, with no amide or alkoxide. Some vibrations, single points and gases' shapes were redone after its first scores. On 69 measured crystals the enthalpy's mean error was 13% in rev-vdW-DF2, 13% in r²SCAN-D4, 19% in r²SCAN+rVV10 and 11% in PBE0-D4, with biases of +8%, +3%, +17% and +3%. Part of that is the measurements', as two of one compound differ by 13% on average, in the 39 that have several. In rev-vdW-DF2 the change between 92 like pairs was off by 14 kJ/mol (81% of its mean size), with the right sign in 40 of the 53 changes of 10 kJ/mol or more. On 29, the kelvins at which a measured pressure is reached were off by 8%, 12%, 8% and 12%, in that order of methods, and the pressures by a mean 1.0, 1.6, 1.0 and 1.7 powers of ten. For the 16 metal-organics, hypothetical packings included, log10 of the calculated pressure over the measured one averaged +1.2, +1.9, +0.1 and +2.4, and 9 M(acac)3's entropies of sublimation were 12 to 20% too high, which r²SCAN+rVV10's high enthalpies offset. Hypothetical packings were off by 24% in 25 enthalpies and 15% in 6 temperatures, in rev-vdW-DF2. The worst temperature, ZrBr4's, was off by -44%."], "members": [{"member": "Ga(iPr-amd)3 (iPr-amd is CC(C)N=C(C)[N-]C(C)C) in R3, hypothetical, packed as its analogue in COD 7043169", "rev-vdW-DF2": 145.4, "r²SCAN-D4": 126.0, "r²SCAN+rVV10": 150.8, "PBE0-D4": 114.6}, {"member": "Ga(iPr-guan)3 (iPr-guan is CC(C)N=C(N(C)C)[N-]C(C)C) in P-1, hypothetical, packed as its analogue in COD 7016836", "rev-vdW-DF2": 150.8, "r²SCAN-D4": 132.2, "r²SCAN+rVV10": 158.1, "PBE0-D4": 121.2}, {"member": "Ga(C11H24N3)3 (C11H24N3 is CCN(CC)C(=NC(C)C)[N-]C(C)C) in C2/c, hypothetical, packed as its analogue in COD 7028602", "rev-vdW-DF2": 160.1, "r²SCAN-D4": 137.4, "r²SCAN+rVV10": 166.0, "PBE0-D4": 129.0}], "agreement": {"margin": 2.0, "all methods": {"on_each_member's_sign": {"agree": 3, "disagree": 0}, "on_each_pair's_order": {"agree": 3, "disagree": 0}}, "r²SCAN-D4 against rev-vdW-DF2": {"on_each_member's_sign": {"agree": 3, "disagree": 0}, "on_each_pair's_order": {"agree": 3, "disagree": 0}, "mean_difference": -20.2, "mean_absolute_difference_as_percent_of_the_mean_size": 13.3, "mean_absolute_difference_in_changes_between_members_as_percent_of_their_mean_size": 27.9}, "r²SCAN+rVV10 against rev-vdW-DF2": {"on_each_member's_sign": {"agree": 3, "disagree": 0}, "on_each_pair's_order": {"agree": 3, "disagree": 0}, "mean_difference": 6.2, "mean_absolute_difference_as_percent_of_the_mean_size": 4.1, "mean_absolute_difference_in_changes_between_members_as_percent_of_their_mean_size": 12.9}, "PBE0-D4 against rev-vdW-DF2": {"on_each_member's_sign": {"agree": 3, "disagree": 0}, "on_each_pair's_order": {"agree": 3, "disagree": 0}, "mean_difference": -30.5, "mean_absolute_difference_as_percent_of_the_mean_size": 20.1, "mean_absolute_difference_in_changes_between_members_as_percent_of_their_mean_size": 10.2}}}, {"quantity": "the temperature at which the crystal's vapour pressure is 133 Pa, in K", "methods_and_checks": ["Plane-wave PAW DFT in VASP 6.6.1, at 520 eV, without spin–orbit coupling. rev-vdW-DF2 relaxed the crystal, with its cell and in its starting symmetry unless a mode at Γ proved clearly unstable, and the free molecule. r²SCAN-D4, r²SCAN+rVV10 and, in all but the dearest crystals, PBE0-D4 are single points on those structures. The compound is taken to stay this crystal and to evaporate whole: melting, other crystal forms, the loss of a ligand and decomposition weren't calculated, so a value doesn't show that it can be sublimed. Every method shares rev-vdW-DF2's harmonic vibrations. The crystal has no thermal expansion or disorder, which overstates the entropy of sublimation and the pressure. The gas is ideal, with one conformer and any mirror image. Above its melting point the real pressure is the liquid's, which is lower. In a check against measurements, rev-vdW-DF2 met our marks for enthalpies and temperatures, but missed our mark for changes between like compounds. They're mostly halides, carbonyls, cyclopentadienyls and β-diketonates, with no amide or alkoxide. Some vibrations, single points and gases' shapes were redone after its first scores. On 69 measured crystals the enthalpy's mean error was 13% in rev-vdW-DF2, 13% in r²SCAN-D4, 19% in r²SCAN+rVV10 and 11% in PBE0-D4, with biases of +8%, +3%, +17% and +3%. Part of that is the measurements', as two of one compound differ by 13% on average, in the 39 that have several. In rev-vdW-DF2 the change between 92 like pairs was off by 14 kJ/mol (81% of its mean size), with the right sign in 40 of the 53 changes of 10 kJ/mol or more. On 29, the kelvins at which a measured pressure is reached were off by 8%, 12%, 8% and 12%, in that order of methods, and the pressures by a mean 1.0, 1.6, 1.0 and 1.7 powers of ten. For the 16 metal-organics, hypothetical packings included, log10 of the calculated pressure over the measured one averaged +1.2, +1.9, +0.1 and +2.4, and 9 M(acac)3's entropies of sublimation were 12 to 20% too high, which r²SCAN+rVV10's high enthalpies offset. Hypothetical packings were off by 24% in 25 enthalpies and 15% in 6 temperatures, in rev-vdW-DF2. The worst temperature, ZrBr4's, was off by -44%."], "members": [{"member": "Ga(iPr-amd)3 (iPr-amd is CC(C)N=C(C)[N-]C(C)C) in R3, hypothetical, packed as its analogue in COD 7043169", "rev-vdW-DF2": 449.0, "r²SCAN-D4": 387.0, "r²SCAN+rVV10": 466.0, "PBE0-D4": 350.0}, {"member": "Ga(iPr-guan)3 (iPr-guan is CC(C)N=C(N(C)C)[N-]C(C)C) in P-1, hypothetical, packed as its analogue in COD 7016836", "rev-vdW-DF2": 502.0, "r²SCAN-D4": 437.0, "r²SCAN+rVV10": 527.0, "PBE0-D4": 399.0}], "agreement": {"margin": 5.0, "all methods": {"on_each_member's_sign": {"agree": 2, "disagree": 0}, "on_each_pair's_order": {"agree": 1, "disagree": 0}}, "r²SCAN-D4 against rev-vdW-DF2": {"on_each_member's_sign": {"agree": 2, "disagree": 0}, "on_each_pair's_order": {"agree": 1, "disagree": 0}, "mean_difference": -63.5, "mean_absolute_difference_as_percent_of_the_mean_size": 13.4, "mean_absolute_difference_in_changes_between_members_as_percent_of_their_mean_size": 5.7}, "r²SCAN+rVV10 against rev-vdW-DF2": {"on_each_member's_sign": {"agree": 2, "disagree": 0}, "on_each_pair's_order": {"agree": 1, "disagree": 0}, "mean_difference": 21.0, "mean_absolute_difference_as_percent_of_the_mean_size": 4.4, "mean_absolute_difference_in_changes_between_members_as_percent_of_their_mean_size": 15.1}, "PBE0-D4 against rev-vdW-DF2": {"on_each_member's_sign": {"agree": 2, "disagree": 0}, "on_each_pair's_order": {"agree": 1, "disagree": 0}, "mean_difference": -101.0, "mean_absolute_difference_as_percent_of_the_mean_size": 21.2, "mean_absolute_difference_in_changes_between_members_as_percent_of_their_mean_size": 7.5}}}]}